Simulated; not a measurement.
{"formula": "Tl3CrS3", "space_group": "P2_1/m", "property": "altermagnetism and spin splitting", "method": {"name": "r²SCAN+rVV10", "program": "dft", "known_error": "Its classing of a given order agreed with a second analysis for all 137 antiferromagnets in our tests, so it is as sure as the calculated order and structure."}, "notes": ["These values belong to the calculated collinear order, which may well not be the real one, and another order would have others.", "The values leave out spin–orbit coupling.", "The remaining notes are on the crystal's structure and ground state.", "Without a U, the gap in r²SCAN+rVV10 of a compound with moments on an open d shell can be several times too narrow.", "r²SCAN+rVV10 can choose the wrong magnetic order, or give one to a crystal that really has none."], "caution": "The crystal's structure or ground state is in some doubt; see the notes after the results.", "structure": {"cell": {"a": 8.212, "b": 3.708, "c": 11.001, "beta": 91.56}, "sites": [["Tl", "2e", 0.1116, 0.25, 0.3526], ["Tl", "2e", 0.1429, 0.25, 0.8696], ["Tl", "2e", 0.6587, 0.25, 0.8798], ["Cr", "2e", 0.6092, 0.25, 0.3882], ["S", "2e", 0.1902, 0.25, 0.6057], ["S", "2e", 0.5849, 0.25, 0.6051], ["S", "2e", 0.5973, 0.25, 0.1643]], "relaxed_in": "r²SCAN+rVV10", "starting_structure": "a calculated one from the Alexandria database"}, "values": {"is_altermagnet": false, "largest_spin_moment_within_a_sphere_μB": 2.79}, "ground_state": {"method": "r²SCAN+rVV10", "program": "dft", "energy_above_hull_meV_per_atom": 10, "magnetic_order": "antiferromagnetic", "kind_of_order_is_decided_in_this_method": false}, "notes_on_the_results": {"notes": ["In the calculated order, spins are parallel out to 6.36 Å, and opposed in all of the Cr–Cr pairs at 7.06 Å and in none at 7.42 Å. The real crystal's pattern can be another.", "It isn't an altermagnet, since a translation takes one spin's atoms to the other's, which makes the two spins' bands the same at every k-point. None of the orders that were searched is one.", "The remaining notes are on the crystal's structure and ground state.", "The magnetic order is undecided, since the lowest states are too close to rank with confidence.", "The gap depends on the order: in r²SCAN+rVV10 and on the same k-points, another state, with a net moment of 3.0 μB per formula unit, has a gap that is 0.06 eV narrower."]}}